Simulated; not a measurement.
{"formula": "C10H4S4", "space_group": "C222_1", "property": "effective masses", "method": {"name": "r²SCAN+rVV10 without spin–orbit coupling or phonons, as the bare bands' conductivity masses, averaged over each edge's carriers at 300 K", "program": "The DFT code and BoltzTraP2 26.3.1"}, "notes": ["A carrier's mass is the harmonic mean over directions.", "The distance to the next band is the least at one k-point, among the states within 0.1 eV of the edge.", "Values are capped at 50 mₑ. A heavier mass is only rough, and the interpolation's noise can make it far too light.", "Coordinates of k are in the reciprocal axes of the conventional cell.", "The remaining notes are on the crystal's structure and ground state.", "In a crystal of molecules, the gap in r²SCAN+rVV10 was typically 35 to 45% narrower than by G₀W₀ in our tests."], "values": {"electron_mass_mₑ": 8.1, "electron_masses_by_direction_mₑ": {"along c": 5.2, "along a": 9.2, "along b": 14}, "electron_density_of_states_mass_mₑ": 12, "effective_density_of_conduction_states_at_300_K_per_cm3": 1e+21, "conduction_bottom_at": "near k = (0.49, 0, 0)", "distance_to_the_next_conduction_band_eV": 0.0, "hole_mass_mₑ": 4.7, "hole_masses_by_direction_mₑ": {"along a": 1.9, "along c": 10, "along b": "over 50"}, "hole_density_of_states_mass_mₑ": 7.7, "effective_density_of_valence_states_at_300_K_per_cm3": 5.4e+20, "valence_top_at": "near k = (0.49, 0, 0)", "distance_to_the_next_valence_band_eV": 0.0}, "structure": {"cell": {"a": 4.732, "b": 13.758, "c": 14.312}, "sites": [["C", "4b", 0, 0.0109, 0.25], ["C", "4b", 0, 0.1118, 0.25], ["C", "8c", 0.0153, 0.2655, 0.5819], ["C", "8c", 0.1897, 0.1491, 0.1812], ["C", "8c", 0.1821, 0.426, 0.6313], ["C", "8c", 0.2122, 0.2583, 0.6513], ["H", "8c", 0.095, 0.208, 0.954], ["H", "8c", 0.2154, 0.3104, 0.1795], ["S", "8c", 0.0555, 0.3844, 0.9499], ["S", "8c", 0.2127, 0.041, 0.835]], "relaxed_in": "r²SCAN+rVV10", "starting_structure": "a measured one from the Crystallography Open Database"}, "ground_state": {"method": "r²SCAN+rVV10", "program": "dft", "energy_above_hull_meV_per_atom": 250, "magnetic_order": "none"}, "notes_on_the_results": {"notes": ["Holes, whose edge lies at a point near k = (0.49, 0, 0): 1.89 mₑ along a, 10.1 along c and 100 along b, with a harmonic mean of 4.71. Their density-of-states mass, with all bands and valleys, is 7.73 mₑ. At the edge's own wavevector, the next band lies 0.05 eV lower. Among the states within 0.1 eV of the edge, that vertical distance falls to zero."], "on_the_method": {"known_error": "We have no test on crystals of molecules or on bands as narrow as its electrons' and holes', whose masses depend strongly on the functional, and whose real carriers often hop as small polarons."}}, "run_times": {"this_property": ["r²SCAN+rVV10 single point with band energies, 5 runs (36 atoms, 24 k-points): from 15 s (bands at 30 k-points) to 76 s (bands at 191 k-points) on 16 vCPUs, summing to 4.5 min.", "r²SCAN+rVV10 single point with band energies (36 atoms, 24 k-points, bands at 1 k-point): 18 s on 4 vCPUs (AMD EPYC).", "BoltzTraP2, band interpolation and Boltzmann transport (36 atoms, 9 bands, 357 irreducible k-points): 4 s on 4 vCPUs (Intel Xeon).", "Together these used 73 vCPU-minutes."]}}